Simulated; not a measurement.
{"formula": "Ba2AlSi", "space_group": "P2_1/m", "property": "electric field gradients and quadrupole couplings", "method": {"name": "r²SCAN", "program": "dft", "known_error": "In our tests on 74 crystals, none a known magnet or with a U, 83 quadrupole couplings lay typically 10% from the measured ones, but small ones can be far off, and in four salts with nearly degenerate d orbitals Fe's Mössbauer splittings were mostly 1.6 to 3 times too large."}, "notes": ["The gradients are for atoms at rest. Vzz is the tensor's principal value of largest size. A coupling is the size of eQVzz/h, for the isotope's tabulated quadrupole moment Q (Stone, IAEA, INDC(NDS)-0833, 2021). A site's number counts its element's sites in the structure's order.", "The gradients are those of the magnetic state, whose order, uneven filling of the orbitals or slight distortion can give a site a gradient or an asymmetry that the structure's symmetry forbids. Where it makes a site's atoms differ, the largest is given. An NQR line leaves out the hyperfine field of that order, which would split it."], "caution": "Some of these results are doubtful; see the notes after them.", "values": {"sites": {"Ba1": {"Vzz_1e21_V_per_m2": -3.36, "asymmetry": 0.41, "isotope": "137Ba", "quadrupole_coupling_size_MHz": 19.2, "highest_NQR_line_MHz": 9.85}, "Ba2": {"Vzz_1e21_V_per_m2": -2.35, "asymmetry": 0.81, "isotope": "137Ba", "quadrupole_coupling_size_MHz": 13.4, "highest_NQR_line_MHz": 7.42}, "Al": {"Vzz_1e21_V_per_m2": 1.64, "asymmetry": 0.57, "Vzz_axis": "at 90° to its shortest bond (to Si)", "isotope": "27Al", "quadrupole_coupling_size_MHz": 5.83, "highest_NQR_line_MHz": 1.66}, "Si": {"Vzz_1e21_V_per_m2": -0.66, "asymmetry": 0.67}}}, "structure": {"cell": {"a": 6.832, "b": 4.331, "c": 9.901, "beta": 107.88}, "sites": [["Ba", "2e", 0.2051, 0.25, 0.4272], ["Ba", "2e", 0.7171, 0.25, 0.9313], ["Al", "2e", 0.6688, 0.25, 0.2748], ["Si", "2e", 0.1622, 0.25, 0.7825]], "relaxed_in": "r²SCAN", "starting_structure": "a calculated one from the Alexandria database"}, "ground_state": {"method": "r²SCAN", "program": "dft", "energy_above_hull_meV_per_atom": 39, "magnetic_order": "ferromagnetic", "kind_of_order_is_decided_in_this_method": false}, "notes_on_the_results": {"notes": ["By Löwdin's projections, Al's p orbital along the axis of Vzz holds 0.69 electrons, and the two across it 0.75 each on average. These counts move charge from anions to cations, so they compare only between sites with like neighbours, and to about 0.03 electron. In our tests an imbalance of under 0.2 electron followed the gradient poorly.", "At Ba1, Ba2 and Si, a coarser mesh of k-points may change the gradient by up to a quarter, or by 0.04 × 10²¹ V/m² where it is small.", "Where the asymmetry is near 1, Vzz's sign and axis say little.", "The remaining notes are on the crystal's structure and ground state.", "The magnetic order is undecided, since a rougher run with opposed spins, which are slight within the atomic spheres, ended near or below parallel spins and wasn't followed up. DFT often gives a metal weak moments that the real one lacks, so this one's may not be real."]}, "run_times": {"this_property": ["r²SCAN single point with electric field gradients, 2 runs (8 atoms, spin-polarised): 68 s (700 k-points) and 1.8 min (1,400 k-points) on 16 vCPUs (Intel Xeon).", "r²SCAN single point (8 atoms, 324 k-points, spin-polarised): 32 s on 16 vCPUs (Intel Xeon).", "Together these used 55 vCPU-minutes."]}}